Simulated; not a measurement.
{"formula": "W3MoTe2Se6", "space_group": "P-6m2", "property": "Seebeck coefficient against doping and temperature", "of": {"carriers": "holes"}, "method": {"name": "Boltzmann equation at a constant relaxation time, on HSE06's bands with spin–orbit coupling, as our own script fitted them to its levels and r²SCAN's", "program": "The DFT code and BoltzTraP2 26.3.1", "known_error": "In our tests on 16 doped crystals with gaps under 1 eV in r²SCAN, it missed 66 measured coefficients by 20 μV/K in the median, and nine in ten by under 70. Our checks add no k-points between the lines that a note describes, so a value can occasionally be off by several times what they show, above all where many bands cross near an edge, as in a supercell."}, "notes": ["Each mass is that of one parabolic band with as many holes and the same conductivity or Seebeck coefficient. Those are of the holes alone, and count the undoped crystal's own among them.", "While one sign of carrier conducts, the coefficient depends on how the relaxation time changes with energy, and not on its length. The second set of values has scattering in proportion to the density of states, which in doped crystals missed measurements by more, nearly always falling short, and sometimes had the wrong sign.", "The highest power factor is sought among the dopings of 10¹⁷ to 10²¹ per cm³ that give the coefficient the carriers' own sign, and leave the Fermi level within 0.5 eV of the gap.", "Doping only moves the Fermi level in the static crystal's bands, which is crude at 10²¹ per cm³. Phonon drag and polarons are left out, and whether the crystal can be so doped or so heated isn't calculated.", "The remaining notes are on the crystal's structure and ground state.", "Without spin–orbit coupling, a narrow gap in r²SCAN+rVV10 of a compound of Sb, Te, Hg or Tl can be too wide as well as too narrow."], "caution": "Some of these results are doubtful; see the notes after them.", "values": {"net_doping_per_cm3": [1e+18, 1e+19, 1e+20, 1e+21], "seebeck_coefficient_microvolt_per_K": {"300 K": [562, 364, 168, 26], "600 K": [624, 426, 229, 63], "900 K": [368, 466, 274, 103]}, "seebeck_coefficient_with_scattering_by_density_of_states_microvolt_per_K": {"300 K": [542, 345, 150, -7], "600 K": [597, 398, 200, 23], "900 K": [406, 432, 238, 59]}, "seebeck_coefficient_by_axis_microvolt_per_K": {"a": {"300 K": [562, 364, 168, 25], "600 K": [624, 426, 229, 63], "900 K": [379, 466, 274, 103]}, "c": {"300 K": [null, null, null, null], "600 K": [null, null, null, null], "900 K": [null, null, null, null]}}, "conductivity_over_relaxation_time_1e18_per_ohm_m_s": {"300 K": [0.033, 0.33, 3.2, 17], "600 K": [0.026, 0.26, 2.5, 16], "900 K": [0.029, 0.21, 2.0, 14]}, "conductivity_over_relaxation_time_by_axis_1e18_per_ohm_m_s": {"a": {"300 K": [0.05, 0.5, 4.8, 25], "600 K": [0.04, 0.39, 3.8, 23], "900 K": [0.043, 0.32, 3.0, 21]}, "c": {"300 K": [null, null, null, null], "600 K": [null, null, null, null], "900 K": [null, null, null, null]}}, "undoped_seebeck_coefficient_microvolt_per_K": {"600 K": -350, "900 K": -304}, "undoped_seebeck_coefficient_with_scattering_by_density_of_states_microvolt_per_K": {"600 K": -213, "900 K": -190}, "undoped_seebeck_coefficient_by_axis_microvolt_per_K": {"a": {"600 K": -326, "900 K": -288}, "c": {"600 K": -1066, "900 K": -798}}, "undoped_conductivity_over_relaxation_time_1e18_per_ohm_m_s": {"600 K": 0.00047, "900 K": 0.024}, "undoped_conductivity_over_relaxation_time_by_axis_1e18_per_ohm_m_s": {"a": {"600 K": 0.00067, "900 K": 0.035}, "c": {"600 K": 4.6e-05, "900 K": 0.0023}}, "undoped_carriers_of_each_sign_per_cm3": {"600 K": 6200000000000000.0, "900 K": 3.7e+17}, "fermi_level_below_the_valence_band_top_eV": {"300 K": [-0.12, -0.06, 0.02, 0.18], "600 K": [-0.28, -0.16, -0.03, 0.17], "900 K": [-0.45, -0.28, -0.1, 0.15]}, "conductivity_mass_in_electron_masses": {"300 K": [0.84, 0.85, 0.89, 1.7], "600 K": [1.1, 1.1, 1.1, 1.8], "900 K": [1.3, 1.3, 1.4, 2.0]}, "seebeck_mass_in_electron_masses": {"300 K": [1.7, 1.7, 1.6, 0.85], "600 K": [1.4, 1.4, 1.3, 1.1], "900 K": [1.3, 1.3, 1.3, 1.2]}, "highest_power_factor_over_relaxation_time_1e10_W_per_m_K2_s": {"300 K": 9.0, "600 K": 14, "900 K": 19}, "doping_at_that_power_factor_per_cm3": {"300 K": 9e+19, "600 K": 2e+20, "900 K": 3e+20}, "seebeck_coefficient_at_that_power_factor_microvolt_per_K": {"300 K": 175, "600 K": 181, "900 K": 180}, "gap_of_these_bands_eV": 1.08}, "structure": {"cell": {"a": 3.354, "c": 26.874}, "sites": [["W", "1a", 0, 0, 0], ["W", "2h", "1/3", "2/3", 0.2429], ["Mo", "1b", 0, 0, 0.5], ["Te", "2h", "1/3", "2/3", 0.4305], ["Se", "2g", 0, 0, 0.1816], ["Se", "2g", 0, 0, 0.3042], ["Se", "2h", "1/3", "2/3", 0.0613]], "relaxed_in": "r²SCAN+rVV10", "starting_structure": "a calculated one from the Alexandria database"}, "ground_state": {"method": "r²SCAN+rVV10", "program": "dft", "energy_above_hull_meV_per_atom": 26, "magnetic_order": "none"}, "notes_on_the_results": {"notes": ["The bands are r²SCAN's, corrected by a fit to HSE06's own levels at 47 k-points. Near the edges the fit misses a point that is left out of it by about 5 meV, on average.", "The bands have a gap of 1.08 eV, against a gap of 0.82 eV in r²SCAN with spin–orbit coupling.", "The sums count the calculated bands' states within 1.2 eV of the band edges, with BoltzTraP2's limit on the Fermi function's argument (fd._FD_XMAX) set to 60. For the second set, our script finds the mean squared velocity at each energy in bins of 0.005 meV, on up to eight randomly shifted k-meshes.", "BoltzTraP2 interpolated the bands from 279 k-points that symmetry leaves distinct, and misses further points near the edges by about 4 meV. The crystal's lattice planes lie up to 26.9 Å apart, so each k-point near a band edge was put on a line of 16 across the zone, at right angles to those planes. As a check, the sums were repeated with lines of half as many, and with a Fourier series that is smoother from one line to the next, each time with other random shifts. That changes the given tables of Seebeck coefficients and conductivities by 5% or less, with a coefficient's size taken as at least 86 μV/K and at most 500. Any that it changes by over 5%, or doesn't give, is null, as is an axis's coefficient wherever its conductivity is. So is any mass or power factor that rests on one, or itself changes by over 10%, or whose best doping isn't settled. The values along an axis are null wherever it conducts under 2% as well as the best, since the fit's errors of a few meV can exceed the bands' own dispersion along it.", "The undoped crystal's own electrons and holes change the coefficient by 10 μV/K or more up to 10¹⁸ per cm³ at 900 K, and the second set's often at heavier doping and lower temperature too. Those values hang on the gap, and on giving electrons and holes the same relaxation time.", "The undoped values hang on the gap, and the coefficient above all on the assumption that electrons and holes have the same relaxation time. At 600 K they hold only for a perfect crystal, since a real one's defects can outnumber so few carriers. At 300 K so few carriers cross the gap that they aren't given.", "The values without an axis are for grains of all orientations side by side. It can conduct under 5% as well along c as it does at best, so the coefficient there is of little use, and a few carriers of the other sign can set it.", "The remaining notes are on the crystal's structure and ground state.", "Learned potentials relaxed some other structures of this formula and put them higher, and DFT didn't calculate them, so one may still be lower."]}, "run_times": {"this_property": ["r²SCAN single point, 2 runs (12 atoms): 11 s (49 k-points) and 33 s (242 k-points) on 4 vCPUs (AMD EPYC).", "r²SCAN single point with band energies (12 atoms, 162 k-points, bands at 66 k-points): 15 s on 16 vCPUs (AMD EPYC).", "r²SCAN single point with band energies (12 atoms, 162 k-points, bands at 24 k-points): 31 s on 4 vCPUs (AMD EPYC).", "r²SCAN+SOC single point with band energies, 5 runs (12 atoms, 162 k-points): from 21 s (bands at 5 k-points) to 74 s (bands at 65 k-points) on 16 vCPUs (AMD EPYC), summing to 3.0 min.", "Gaussian-process model of a hybrid's correction to the bands, 4 runs: 1 to 2 s each on 4 vCPUs (Intel Xeon), summing to 6 s.", "HSE06+SOC single point with band energies, 7 runs (12 atoms, 25 k-points, bands at 6 k-points, light settings): 69 s to 2.6 min each on 32 vCPUs (AMD EPYC), summing to 15 min.", "r²SCAN+SOC single point with band energies, 3 runs (12 atoms, 162 k-points): from 1.7 min (bands at 63 k-points) to 2.1 min (bands at 64 k-points) on 16 vCPUs (Intel Xeon), summing to 5.6 min.", "BoltzTraP2, band interpolation and Boltzmann transport, 3 runs (12 atoms, 26 bands): from 21 s (155 irreducible k-points) to 74 s (279 irreducible k-points) on 4 vCPUs (AMD EPYC), summing to 2.6 min.", "Together these used 11 vCPU-hours."]}}